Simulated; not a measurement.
{"formula": "Sr(OH)2", "space_group": "Pnma", "property": "point defect", "of": {"defect": "F on O's site", "site_is_one_of": [["O", "4c", 0.3737, 0.25, 0.8706], ["O", "4c", 0.3939, 0.25, 0.3473]]}, "method": {"name": "HSE06 supercell at one k-point, with the atoms held where r²SCAN left them after a search in PBEsol, and corrected for its size", "program": "VASP 6.6.1, with our DFT code for the band gap and the permittivities, and pydefect 0.10.1 for the correction"}, "notes": ["Charges from +1 to −1 were calculated, in a supercell of 80 atoms whose images lie 9.9 Å apart. There, at one mean-value k-point, away from Γ, VASP relaxed twelve defect structures with PBEsol, and then, with r²SCAN, the best at each charge that the defect held. A relaxation stops, often at its first step in the second functional, once it is predicted to gain under 4 meV more in the first or 8 meV in the second, and that gain is counted. One that runs out of steps may have up to 50 meV left. The size correction (after Kumagai and Oba) uses a static permittivity of 8.8 to 9.6 by axis.", "Only the nearest neighbours are listed, so longer bonds may be left out.", "The remaining notes are on the crystal's structure and ground state.", "The gap in r²SCAN is typically 20 to 30% too narrow, by our tests."], "caution": "Some of these results are doubtful; see the notes after them.", "structure": {"cell": {"a": 9.833, "b": 3.915, "c": 6.041}, "sites": [["Sr", "4c", 0.1602, 0.25, 0.102], ["O", "4c", 0.3737, 0.25, 0.8706], ["O", "4c", 0.3939, 0.25, 0.3473], ["H", "4c", 0.4093, 0.25, 0.1885], ["H", "4c", 0.4717, 0.25, 0.8718]], "relaxed_in": "r²SCAN", "starting_structure": "a calculated one from the Materials Project"}, "values": {"host_band_gap_eV": 5.92, "stable_charges": [1, -1], "transition_levels": [{"charges": "+1/-1", "above_valence_band_eV": 4.21, "below_conduction_band_eV": 1.71}]}, "ground_state": {"method": "r²SCAN", "program": "our DFT code", "energy_above_hull_meV_per_atom": 0, "magnetic_order": "none"}, "notes_on_the_results": {"notes": ["VASP then ran HSE06 on three of the defect's structures and on the perfect cell, with the atoms held. Those are the states that were stable in r²SCAN or might become so, and the hybrid hasn't tested any other charge. The valence-band top is the perfect cell's highest level, moved by r²SCAN's step from its k-point to the true top, and the gap of 5.9 eV is HSE06's by our DFT code.", "As the Fermi level rises through the gap, the defect's charge goes from +1 to −1. (+1/−1) lies 4.21 eV above the valence-band top and 1.71 eV below the conduction-band bottom. It takes more than one electron at once (negative U), and there the charge 0 lies 1.39 eV higher.", "Counting from the valence-band top, the study from r²SCAN's energies, in the same gap, has (+1/−1) at 4.10 eV.", "At a charge of +1, it has 1 H at 1.63 Å, where O had 1 H at 0.97 Å, and one H atom has moved 0.7 Å away from the defect's site. At a charge of −1, it has 4 Sr at 2.48 to 2.65 Å and 1 H at 2.96 Å, where O had 2 H at 0.97 to 2.97 Å and 4 Sr at 2.55 to 2.73 Å (of which 1 H is now 3.72 Å away), and one H atom has moved 2.8 Å away from the defect's site.", "It didn't settle on every site, so a lower one may have been missed.", "HSE06 often makes so wide a gap too narrow, by a few tenths of an eV or, in the widest, by over 2 eV, so levels may lie further from one edge or both than is given, and one just inside the true gap may be missed.", "The remaining notes are on the crystal's structure and ground state.", "An estimate puts this formula's other structure higher. It rests on a stored DFT result in ABINIT's r²SCAN, shifted by a fit to the scale of our DFT code's r²SCAN. Only the shift depends on a structure that a learned potential relaxed."], "on_the_method": {"known_error": "Twenty donors' levels were 0.13 eV from measured ones on average, but the eight deeper than 0.1 eV were 0.3 off and the worst 1.2."}}, "run_times": {"this_property": ["Our DFT code, r²SCAN single point (20 atoms, 40 k-points): 6 s on 4 vCPUs (Intel Xeon).", "Our DFT code, HSE06 single point with band energies (20 atoms, 30 k-points, bands at 2 k-points): 36 s on 16 vCPUs (AMD EPYC).", "Our DFT code, r²SCAN single point with band energies (20 atoms, 96 k-points, bands at 4 k-points): 15 s on 4 vCPUs (Intel Xeon).", "Our DFT code, r²SCAN DFPT Γ-point phonons, permittivity and Born charges with their ground state (20 atoms, 40 k-points, further k-points of its own for the field's response): 32 s on 16 vCPUs (AMD EPYC).", "pydefect, finite-size charge corrections, 14 runs: 2 to 3 s each on 4 vCPUs, summing to 32 s.", "Its runs, timed or not, include those on the perfect crystal, and the semilocal search for the defect's structures."]}}